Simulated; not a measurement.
{"formula": "CeInTe2", "space_group": "R-3m", "property": "relaxed structure and formation energy", "method": {"name": "r²SCAN+rVV10", "program": "dft", "known_error": "On compounds with a large volume per atom in our tests, it missed measured formation enthalpies by 0.06 eV per atom and volumes by 1.7% on average. Its competing phases and elements may have used any of our builds. Put on one zero, their energies agreed within 0.13 meV per atom in nine of ten, but about one magnetic run in fifty ended in another state."}, "notes": ["A learned potential took the relaxation's first steps, and DFT finished it. No distortion of lower symmetry was looked for, except any that an order of spins or orbitals brings, so the crystal may be unstable against one.", "The values with spin–orbit coupling rest on a further run, with no atom moved and the spins started along c. All the others leave it out.", "The hull is built from a list of measured and predicted phases of these elements, in the same method. Most of those were relaxed by a learned potential and then loosely by DFT, which in a few left the potential's cell as it was.", "The formation energy is relative to fcc Ce, fcc In and trigonal Te.", "Our list of phases has no other structure of this formula, so none was compared.", "r²SCAN leaves the 4f electron of trivalent Ce at the Fermi level, which can make an insulator a metal. A partly filled 4f shell has several states in r²SCAN, and a calculation can end in one that is up to 0.1 eV per atom above the lowest.", "Its gap is called direct or indirect in the zone of the magnetic cell, which is twice as large as the crystal's primitive cell and folds its bands.", "Beside the open 4f shell of trivalent Ce, Eu or Yb, the gap in r²SCAN+rVV10 usually opens at the 4f levels, and was 4 to 8 times too narrow in our tests on five oxides.", "r²SCAN+rVV10 can choose the wrong magnetic order, or give one to a crystal that really has none.", "The moment on Ce is the spin alone, without the orbital moment, which opposes the spin and is usually larger."], "values": {"formation_energy_eV_per_atom": -1.141, "energy_above_hull_meV_per_atom": 57, "cohesive_energy_eV_per_atom": 4.14, "band_gap_eV": 0.53, "gap_is_direct": false, "least_direct_gap_eV": 0.68, "density_g_per_cm3": 5.91, "volume_Å3_per_atom": 35.83, "magnetic_order": "antiferromagnetic", "kind_of_order_is_decided_in_this_method": true, "net_moment_μB_per_formula_unit": 0.0, "formation_energy_with_spin_orbit_eV_per_atom": -1.131, "band_gap_with_spin_orbit_eV": 0.47, "dimensions_of_bonding": 3, "is_polar": false, "nearest_neighbours_Å": {"Ce–Te": 3.2, "In–Te": 3.41}, "neighbours": {"Ce": "6 Te at 3.20 Å [CeTe₆ octahedron]", "In": "6 Te at 3.41 Å [InTe₆ octahedron, angles 84 to 96°]", "Te": "3 Ce at 3.20 Å and 3 In at 3.41 Å"}, "lowest_mixture_of_other_formulas": [{"formula": "Ce2Te3", "space_group": "Pnma", "share_of_atoms": 0.625, "formation_energy_eV_per_atom": -1.74, "structure_is_from": "the Materials Project"}, {"formula": "In4Te3", "space_group": "Pnnm", "share_of_atoms": 0.292, "formation_energy_eV_per_atom": -0.377, "structure_is_from": "the Materials Project"}, {"formula": "In", "share_of_atoms": 0.083}], "energy_above_that_mixture_meV_per_atom": 57}, "structure": {"cell": {"a": 4.544, "c": 24.043}, "sites": [["Ce", "3a", 0, 0, 0], ["In", "3b", 0, 0, 0.5], ["Te", "6c", 0, 0, 0.257]], "relaxed_in": "r²SCAN+rVV10", "before_relaxation": {"source": "a calculated one from the Alexandria database", "space_group": "R-3m", "cell": {"a": 4.542, "c": 24.406}, "sites": [["Ce", "3a", 0, 0, 0], ["In", "3b", 0, 0, 0.5], ["Te", "6c", 0, 0, 0.2583]]}}, "notes_on_the_results": {"notes": ["Through its 6 Te, Ce shares edges with 6 Ce and 6 In, and corners with 6 In. Through its 6 Te, In shares edges with 6 Ce and 6 In, and corners with 6 Ce."]}, "run_times": {"relaxation_and_ground_state": ["The learned potential PET-MAD, first guess at the structure, which DFT may not use (4 atoms): 11 s on 4 vCPUs (Intel Xeon).", "r²SCAN+rVV10 single point, 9 runs (spin-polarised): from 29 s (4 atoms, 128 k-points, light settings) to 2.1 min (8 atoms, 49 k-points, light settings) on 4 vCPUs (Intel Xeon), summing to 9.1 min.", "r²SCAN+rVV10 single point (16 atoms, 64 k-points, spin-polarised, light settings): 48 s on 16 vCPUs (Intel Xeon).", "r²SCAN+rVV10 relaxation (4 atoms, 196 k-points, spin-polarised, 8 steps): 2.8 min on 4 vCPUs (Intel Xeon).", "r²SCAN+rVV10 relaxation, 2 runs (spin-polarised): 26 s (4 atoms, 256 k-points, 2 steps) and 1.9 min (8 atoms, 128 k-points, 4 steps) on 16 vCPUs (Intel Xeon).", "r²SCAN+rVV10 single point (4 atoms, 100 k-points, light settings): 9 s on 4 vCPUs (Intel Xeon).", "r²SCAN+rVV10 single point (16 atoms, 64 k-points, spin-polarised, light settings): 14 s on 16 vCPUs (AMD EPYC).", "r²SCAN+rVV10 single point with band energies, 2 runs (8 atoms, 128 k-points, spin-polarised): 28 s (bands at 20 k-points) and 1.7 min (bands at 142 k-points) on 16 vCPUs.", "r²SCAN+rVV10 single point with band energies (8 atoms, 48 k-points, bands at 13 k-points, spin-polarised): 3.3 min on 4 vCPUs (Intel Xeon).", "r²SCAN+rVV10+SOC single point with band energies (8 atoms, 48 k-points, bands at 13 k-points): 3.7 min on 16 vCPUs (Intel Xeon).", "Together these used 3.5 vCPU-hours."]}}